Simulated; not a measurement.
{"formula": "C14H16", "space_group": "P-1", "property": "effective masses", "method": {"name": "r²SCAN+rVV10 without spin–orbit coupling or phonons, as the bare bands' conductivity masses, averaged over each edge's carriers at 300 K", "program": "The DFT code and BoltzTraP2 26.3.1"}, "notes": ["A carrier's mass is the harmonic mean over directions.", "The distance to the next band is the least at one k-point, among the states within 0.1 eV of the edge.", "A density-of-states mass gives the effective density of states at 300 K, and can lie under the conductivity mass where a band isn't parabolic.", "Coordinates of k are in the reciprocal axes of the conventional cell.", "The remaining notes are on the crystal's structure and ground state.", "In a crystal of molecules, the gap in r²SCAN+rVV10 was typically 35 to 45% narrower than by G₀W₀ in our tests."], "structure": {"cell": {"a": 6.227, "b": 8.431, "c": 10.402, "alpha": 67.51, "beta": 81.26, "gamma": 74.58}, "sites": [["C", "2i", 0.0127, 0.1172, 0.1277], ["C", "2i", 0.0033, 0.2522, 0.1673], ["C", "2i", 0.146, 0.8231, 0.3846], ["C", "2i", 0.2228, 0.2508, 0.206], ["C", "2i", 0.2403, 0.9971, 0.1399], ["C", "2i", 0.2442, 0.3318, 0.3085], ["C", "2i", 0.2669, 0.8047, 0.2522], ["C", "2i", 0.2621, 0.8978, 0.4342], ["C", "2i", 0.3006, 0.4212, 0.1566], ["C", "2i", 0.2918, 0.2824, 0.7968], ["C", "2i", 0.3429, 0.4015, 0.6491], ["C", "2i", 0.3807, 0.0822, 0.197], ["C", "2i", 0.4647, 0.9302, 0.3355], ["C", "2i", 0.5073, 0.7742, 0.287], ["H", "2i", -0.0164, 0.7953, 0.424], ["H", "2i", 0.1264, 0.9059, 0.9084], ["H", "2i", 0.1432, 0.6445, 0.8301], ["H", "2i", 0.0912, 0.3926, 0.3532], ["H", "2i", 0.1864, 0.5414, 0.0986], ["H", "2i", 0.1524, 0.2208, 0.8142], ["H", "2i", 0.2297, 0.7092, 0.2171], ["H", "2i", 0.2378, 0.4192, 0.5683], ["H", "2i", 0.2108, 0.9411, 0.5219], ["H", "2i", 0.3118, 0.9863, 0.0399], ["H", "2i", 0.3148, 0.3189, 0.8823], ["H", "2i", 0.3807, 0.266, 0.3777], ["H", "2i", 0.4001, 0.5179, 0.6353], ["H", "2i", 0.395, 0.0522, 0.6243], ["H", "2i", 0.4753, 0.4138, 0.1227], ["H", "2i", 0.5258, 0.1122, 0.1269]], "relaxed_in": "r²SCAN+rVV10", "starting_structure": "a measured one from the Crystallography Open Database"}, "values": {"electron_mass_mₑ": 5.4, "electron_masses_by_direction_mₑ": {"at 10° from the normal to the ac plane": 3.8, "at 4° from c": 4.3, "at 5° from the normal to the bc plane": 17}, "electron_density_of_states_mass_mₑ": 6.7, "effective_density_of_conduction_states_at_300_K_per_cm3": 4.3e+20, "conduction_bottom_at": "zone-boundary point k = (0.5, 0, 0)", "distance_to_the_next_conduction_band_eV": 0.1, "hole_mass_mₑ": 16, "hole_masses_by_direction_mₑ": {"at 10° from [01−1]": 8.5, "at 10° from [011]": 24, "at 7° from a": 34}, "hole_density_of_states_mass_mₑ": 9.0, "effective_density_of_valence_states_at_300_K_per_cm3": 6.7e+20, "valence_top_at": "zone-boundary point k = (0, 0.5, 0.5)", "distance_to_the_next_valence_band_eV": 0.06}, "ground_state": {"method": "r²SCAN+rVV10", "program": "dft", "energy_above_hull_meV_per_atom": 224, "magnetic_order": "none"}, "notes_on_the_results": {"notes": ["The remaining notes are on the crystal's structure and ground state.", "Its volume ends 8% smaller than in the measured structure from which it began. The calculation leaves out thermal and zero-point expansion."], "on_the_method": {"known_error": "We have no test on crystals of molecules or on bands as narrow as its electrons' and holes', whose masses depend strongly on the functional, and whose real carriers often hop as small polarons."}}, "run_times": {"this_property": ["r²SCAN+rVV10 single point with band energies, 5 runs (60 atoms, 24 k-points): from 12 s (bands at 62 k-points) to 56 s (bands at 320 k-points) on 16 vCPUs, summing to 2.6 min.", "BoltzTraP2, band interpolation and Boltzmann transport (60 atoms, 8 bands, 402 irreducible k-points): 7 s on 4 vCPUs (Intel Xeon).", "Together these used 42 vCPU-minutes."]}}